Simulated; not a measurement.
{"formula": "Cr3Si", "space_group": "Pm-3n", "property": "the elastic constants, and the bulk, shear and Young's moduli", "method": {"name": "small strains, starting from the crystal as relaxed in revPBE", "program": "our DFT code", "run_in": "revPBE", "as_run": ["Our DFT code strained the relaxed crystal, in revPBE."], "in_general": "The cell is strained slightly along each independent direction, its atoms are relaxed, and the elastic constants are read from the stresses, in the ground state's own method and magnetic order. The moduli are Hill's means for a dense polycrystal at 0 K. They say how a perfect crystal gives at first, and nothing of when it yields or breaks. Our DFT code, VASP or ABINIT gives the forces and stresses, and our own scripts fit the constants to them. Outside our DFT code they also relax the atoms, and they correct VASP's stress for its cutoff."}, "notes": ["Our DFT code strained the relaxed crystal, in revPBE."], "structure": {"cell": {"a": 4.533}, "sites": [["Cr", "6c", 0.25, 0, 0.5], ["Si", "2a", 0, 0, 0]], "relaxed_in": "revPBE", "starting_structure": "a measured one from the Crystallography Open Database"}, "values": {"bulk_modulus_in_GPa": 238, "shear_modulus_in_GPa": 151, "Young's_modulus_in_GPa": 374}, "notes_on_the_results": {"notes": ["Elastic constants in GPa (atoms relaxed under strains of about 2%): C₁₁ = 465, C₁₂ = 124, C₄₄ = 139.", "A polycrystal, by Hill's mean: bulk modulus 238 GPa, shear modulus 151 GPa, Young's modulus 374 GPa, Poisson's ratio 0.24."]}, "run_times": {"this_calculation": ["Our DFT code, revPBE relaxation in a fixed cell for the elastic constants, 2 runs (8 atoms, 15×15×15 k-mesh): 24 s (4 steps) and 49 s (5 steps) on 16 vCPUs."]}}